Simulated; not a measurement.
{"formula": "AgGaTeS", "space_group": "I2_12_12_1", "property": "point defect", "of": {"defect": "Te vacancy"}, "method": {"name": "DD-RSH-CAM supercell at one k-point, with the atoms held where r²SCAN+rVV10 left them after a search in PBEsol, and corrected for its size", "program": "VASP 6.6.1, with our DFT code for the band gap and the permittivities, and pydefect 0.10.1 for the correction", "known_error": "Seven anion vacancies' levels were 0.2 eV from measured ones on average."}, "notes": ["Charges from +2 to −2 were calculated, in a supercell of 48 atoms whose images lie 11.3 Å apart. There, at one mean-value k-point, away from Γ, VASP relaxed 14 defect structures with PBEsol, and then, with r²SCAN+rVV10, the best at each charge that the defect held. A relaxation stops, often at its first step in the second functional, once it is predicted to gain under 4 meV more in the first or 8 meV in the second, and that gain is counted. One that runs out of steps may have up to 50 meV left. The size correction (after Kumagai and Oba) uses a static permittivity taken as 10.8 to 11.0 by axis. In our DFT code's perturbation theory with r²SCAN a polar vibration is too near zero in frequency to fix the permittivity, and that vibration is taken as real and very soft.", "Only the nearest neighbours are listed, so longer bonds may be left out.", "The remaining notes are on the crystal's structure and ground state.", "r²SCAN+rVV10 puts Cu's and Ag's filled d levels too high, so such a compound's gap is typically 0.6 to 1.1 eV too narrow, and can close."], "caution": "Some of these results are doubtful; see the notes after them.", "values": {"host_band_gap_eV": 1.88, "stable_charges": [2, 0, -2], "further_charges_may_be_stable": true, "transition_levels": [{"charges": "+2/0", "above_valence_band_eV": 0.57, "below_conduction_band_eV": 1.31}, {"charges": "0/-2", "above_valence_band_eV": 1.31, "below_conduction_band_eV": 0.57}]}, "structure": {"cell": {"a": 5.803, "b": 6.272, "c": 11.094}, "sites": [["Ag", "4c", 0, 0.25, 0.0898], ["Ga", "4c", 0, 0.25, 0.6168], ["Te", "4a", 0.2521, 0, 0.25], ["S", "4b", 0.25, 0.5513, 0]], "relaxed_in": "r²SCAN+rVV10", "starting_structure": "a calculated one from the Open Quantum Materials Database"}, "ground_state": {"method": "r²SCAN+rVV10", "program": "our DFT code", "energy_above_hull_meV_per_atom": 34, "magnetic_order": "none"}, "notes_on_the_results": {"notes": ["VASP then ran DD-RSH-CAM on five of the defect's structures and on the perfect cell, with the atoms held. Those are the states that were stable in r²SCAN or might become so, and the hybrid hasn't tested any other charge. The valence-band top is the perfect cell's highest level, moved by r²SCAN's step from its k-point to the true top, and the gap of 1.9 eV is DD-RSH-CAM's by our DFT code. These values leave out spin–orbit coupling, which narrows the ground state's gap by 0.03 eV. DD-RSH-CAM's share of exact exchange falls from 100% at short range to 13% at long range, which is the inverse of the crystal's electronic permittivity, and is half way between at 0.4 Å.", "As the Fermi level rises through the gap, the defect's charge goes from +2 to 0, then −2. (+2/0) lies 0.57 eV above the valence-band top and 1.31 eV below the conduction-band bottom. It takes more than one electron at once (negative U), and there the charge +1 lies 0.67 eV higher. (0/−2) lies 1.31 eV above the valence-band top and 0.57 eV below the conduction-band bottom. It takes more than one electron at once, but there the charge −1 lies 0.04 eV higher, so near that a negative U isn't shown.", "Counting from the valence-band top, the study from r²SCAN+rVV10's energies, in HSE06's gap of 1.6 eV, has (+2/0) at 0.31 eV; (0/−2) at 1.04 eV. That puts (+2/0) 1.28 eV and (0/−2) 0.55 eV below HSE06's conduction-band bottom.", "At a charge of +2, its 2 nearest Ga (at first 2.59 Å away) move by 0.6 to 0.8 Å outwards, and its 2 nearest Ag (at first 2.79 Å away) move by 0.3 to 0.6 Å outwards. At a charge of 0, one Ag atom nearby moves 1.8 Å towards the site, and then has 2 Ga at 2.66 Å, 1 S at 2.81 Å and 1 Ag at 3.09 Å. At a charge of −2, one Ag atom nearby moves 1.6 Å towards the site, and then has 2 Ga at 2.62 to 2.73 Å, 2 Ag at 2.76 to 2.79 Å, 1 S at 3.04 Å and 1 Te at 3.11 Å, while 2 other Ag atoms move 1.0 to 1.1 Å towards the site.", "At a charge of 0 at least one starting structure didn't settle, or rearranged the whole cell, and is left out."]}, "run_times": {"this_property": ["Our DFT code, r²SCAN DFPT permittivity and Born charges with their ground state (8 atoms, 128 k-points, 432-point k-mesh for the density and further k-points of its own for the field's response): 66 s on 16 vCPUs (AMD EPYC).", "Our DFT code, RPA@r²SCAN dielectric matrix at one q-point with its ground state (8 atoms, 4 k-points, 842 empty bands, 150 eV screening cutoff): 39 s on 16 vCPUs (Intel Xeon).", "Our DFT code, DD-RSH-CAM single point (8 atoms, 75 k-points): 80 s on 16 vCPUs (AMD EPYC).", "Our DFT code, DD-RSH-CAM's screened stand-in single point with band energies (8 atoms, 75 k-points, bands at 3 k-points): 94 s on 16 vCPUs (AMD EPYC).", "Our DFT code, r²SCAN single point, 2 runs (8 atoms): 11 s (48 k-points) and 23 s (200 k-points) on 4 vCPUs (AMD EPYC).", "Our DFT code, r²SCAN single point with band energies, 3 runs (8 atoms, 48 k-points): from 9 s (bands at 15 k-points) to 18 s (bands at 76 k-points) on 4 vCPUs (AMD EPYC), summing to 36 s.", "Our DFT code, HSE06 single point with band energies (8 atoms, 75 k-points, bands at 3 k-points): 81 s on 16 vCPUs (AMD EPYC).", "Our DFT code, r²SCAN single point with band energies (8 atoms, 5×5×5 k-mesh, bands at 4 k-points): 15 s on 4 vCPUs (AMD EPYC).", "Our DFT code, r²SCAN DFPT Γ-point phonons, permittivity and Born charges with their ground state (8 atoms, 128 k-points, 432-point k-mesh for the density and further k-points of its own for the field's response): 83 s on 16 vCPUs (AMD EPYC).", "Our DFT code, r²SCAN DFPT Γ-point phonons with their ground state (8 atoms, 432 k-points): 75 s on 16 vCPUs (AMD EPYC).", "pydefect, finite-size charge corrections, 22 runs: 2 to 3 s each on 4 vCPUs, summing to 47 s.", "Its runs, timed or not, include those on the perfect crystal, and the semilocal search for the defect's structures."]}}